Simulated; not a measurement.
{"formula": "FeRu4Al5", "space_group": "P4/mmm", "property": "magnetic ground state among collinear orders", "method": {"name": "r²SCAN", "program": "dft", "known_error": "On metals of V to Ni other than oxides and halides in our tests, it told rightly whether a magnet has a net moment or is an antiferromagnet in 82 of 96, made strong magnets' net moments 14% too large on average, and gave moments to 13 of 22 that have no magnetic order. Its competing phases and elements may have used any of our builds. Put on one zero, their energies agreed within 0.13 meV per atom in nine of ten, but about one magnetic run in fifty ended in another state."}, "notes": ["The moments are spins alone, and a site's is that within a sphere whose radius is about 0.4 of its atom's shortest bond.", "A label such as Ru1 counts that element's sites, in the structure's order.", "r²SCAN puts the magnetic metals Cr, Fe and Co too low in energy beside many of their compounds, so one that has been made can seem unstable, most of all where that element is among its competing phases.", "Plain r²SCAN's moments in the antiferromagnetic metals that we tested were about right where the measured ones are large, but 1 to 2 μB too high where those are about 2 μB or less. Plain r²SCAN also gives moments, small or large, to many metals that have no magnetic order."], "caution": "Some of these results are doubtful; see the notes after them.", "structure": {"cell": {"a": 3.026, "c": 14.426}, "sites": [["Fe", "1a", 0, 0, 0], ["Ru", "2g", 0, 0, 0.1898], ["Ru", "2g", 0, 0, 0.3973], ["Al", "1d", 0.5, 0.5, 0.5], ["Al", "2h", 0.5, 0.5, 0.0989], ["Al", "2h", 0.5, 0.5, 0.2963]], "relaxed_in": "r²SCAN", "starting_structure": "a calculated one from the Alexandria database"}, "values": {"magnetic_order": "antiferromagnetic", "kind_of_order_is_decided_in_this_method": true, "net_moment_μB_per_formula_unit": 0.0, "site_moments_μB": {"Fe": [2.5, -2.5], "Ru1": [0.13, -0.13]}, "list_of_orders": [{"order": "the ground state's order (spins opposed in half of the Fe–Fe pairs at 3.02 Å, all at 4.28 Å and none at 14.42 Å)", "energy_meV_per_magnetic_atom": -65}, {"order": "spins opposed in half of the Fe–Fe pairs at 3.02 Å, all at 4.28 Å and all at 14.42 Å", "energy_meV_per_magnetic_atom": -60}, {"order": "spins opposed in half of the Fe–Fe pairs at 3.02 Å, half at 4.28 Å and none at 14.42 Å", "energy_meV_per_magnetic_atom": -36}, {"order": "parallel spins", "energy_meV_per_magnetic_atom": 0}, {"order": "spins opposed in all of the Fe–Fe pairs at 3.02 Å, none at 4.28 Å and none at 14.42 Å", "energy_meV_per_magnetic_atom": 3.6}]}, "ground_state": {"method": "r²SCAN", "program": "dft", "energy_above_hull_meV_per_atom": 49}, "notes_on_the_results": {"notes": ["By their coarse meshes of k-points, the list's energies can be several meV off.", "Spins are opposed in half of the Fe–Fe pairs at 3.03 Å and in all at 4.28 Å. The spins form alternating (100) layers, 3.0 Å apart.", "This is the lowest state found from 12 collinear starts. The list's distances and energies, per Fe, are from rougher runs with fewer k-points, on the structure relaxed from parallel spins. With the two compared states relaxed and with the full k-points, this state lies 65 meV per Fe below parallel spins. The list leaves out further states, from +2.2 up.", "In its magnetic order, a distortion strains the crystal by up to 0.3%, which is averaged out in the structure that is given."]}}